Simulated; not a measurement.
{"formula": "Au2ZnGa2", "space_group": "P-3m1", "property": "Mössbauer parameters", "of": {"nucleus": "197Au"}, "method": {"name": "r²SCAN", "program": "dft", "known_error": "Those of linear gold(I) were 11 to 38% too small, and those of square-planar gold(III) up to 1.9 mm/s off, most of all where the measured one is near zero."}, "notes": ["Spin–orbit coupling is left out, which can move the gradients at and beside Au. In our tests it moved some heavy elements' by next to nothing, and Bi's in Bi₂Se₃ by over half.", "The line was fitted to shifts from −1.47 to +2.45 mm/s, so one outside that range may be further off."], "structure": {"cell": {"a": 4.413, "c": 5.285}, "sites": [["Au", "2d", "1/3", "2/3", 0.1805], ["Zn", "1a", 0, 0, 0], ["Ga", "2d", "1/3", "2/3", 0.6621]], "relaxed_in": "r²SCAN", "starting_structure": "a calculated one from the Alexandria database"}, "values": {"sites": {"Au": {"isomer_shift_mm_per_s": null, "quadrupole_splitting_mm_per_s": 0.46, "Vzz_1e21_V_per_m2": 4.32, "asymmetry": 0, "Vzz_axis": "along c (towards a neighbouring Ga)"}}}, "ground_state": {"method": "r²SCAN", "program": "dft", "energy_above_hull_meV_per_atom": 61, "magnetic_order": "none"}, "notes_on_the_results": {"notes": ["The parameters are for atoms at rest. Velocities are for the γ ray of 77.3 keV. The splitting has the sign of eQVzz, for the ground level's tabulated quadrupole moment Q of +547 mb (Stone, IAEA, INDC(NDS)-0833, 2021).", "At Au the isomer shift comes out as +3.28 mm/s.", "At Au, a coarser mesh of k-points changes the quadrupole splitting by 0.03 mm/s.", "By Löwdin's projections in the DFT code, Au's d orbitals hold 9.62 electrons, and dxy + dx²−y² − (dxz + dyz)/2 − dz² is +0.05, with z along the axis of Vzz. These counts move charge from anions to cations, so they compare only between sites with like neighbours, and to about 0.03 electron. A positive imbalance makes Vzz more positive, but uneven p orbitals, which aren't counted, often outweigh it.", "The isomer shift is against a source in Pt, from the density at the nucleus by a straight line that is fitted to the measured shifts of 12 sites. It misses those by nearly a fifth of their range, so the shift isn't given as a value."]}, "run_times": {"this_property": ["r²SCAN single point with electric field gradients (5 atoms, 5,808 k-points): 98 s on 4 vCPUs (Intel Xeon).", "r²SCAN single point with electric field gradients on a coarser k-mesh as a check (5 atoms, 2,304 k-points): 15 s on 4 vCPUs (Intel Xeon).", "r²SCAN single point (5 atoms, 1,152 k-points): 16 s on 4 vCPUs (AMD EPYC).", "Together these used 8.6 vCPU-minutes."]}}